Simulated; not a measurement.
{"formula": "(UO2)2(C2O4)(OH)2·2H2O", "space_group": "P-1", "property": "band gap", "method": {"name": "HSE06, without phonons or spin–orbit coupling, but for the values that name the coupling", "program": "dft"}, "notes": ["The change that spin–orbit coupling makes to the gap is from HSE06 made self-consistent with it.", "Coordinates of k are in the reciprocal axes of the conventional cell."], "values": {"band_gap_eV": 4.26, "gap_type": "indirect, but nearly direct", "valence_top_at": "zone-boundary point k = (0.5, 0.5, 0.5)", "conduction_bottom_at": "zone-boundary point k = (0, 0, 0.5)", "least_direct_gap_eV": 4.28, "least_direct_gap_at": "zone-boundary point k = (0.5, 0.5, 0.5)", "band_gap_with_spin_orbit_eV": 4.06, "gap_type_with_spin_orbit": "indirect", "least_direct_gap_with_spin_orbit_eV": 4.09}, "structure": {"cell": {"a": 5.465, "b": 6.027, "c": 7.703, "alpha": 85.43, "beta": 90.59, "gamma": 83.55}, "sites": [["U", "2i", 0.1363, 0.1539, 0.297], ["H", "2i", 0.0304, 0.647, 0.3149], ["H", "2i", 0.1453, 0.3984, 0.8478], ["H", "2i", 0.2955, 0.7498, 0.4993], ["C", "2i", 0.476, 0.1156, 0.9511], ["O", "2i", 0.0221, 0.467, 0.7601], ["O", "2i", 0.1151, 0.9165, 0.8276], ["O", "2i", 0.1251, 0.8038, 0.4651], ["O", "2i", 0.3282, 0.2576, 0.0205], ["O", "2i", 0.3797, 0.2402, 0.4232], ["O", "2i", 0.4165, 0.854, 0.189]], "relaxed_in": "r²SCAN+rVV10", "starting_structure": "a measured one from the Crystallography Open Database"}, "ground_state": {"method": "r²SCAN+rVV10", "program": "dft", "energy_above_hull_meV_per_atom": 43, "band_gap_eV": 2.46, "band_gap_with_spin_orbit_eV": 2.27, "magnetic_order": "none"}, "notes_on_the_results": {"notes": ["A uranyl group also absorbs light from about 2.5 eV (Skrodzki et al., 2018, Sci. Rep. 8, 11629), by an excitation within the group, which a band gap leaves out."]}, "run_times": {"this_property": ["HSE06 single point with band energies, 2 runs (22 atoms): 61 s (18 k-points, bands at 2 k-points) and 1.8 min (40 k-points, bands at 5 k-points) on 16 vCPUs (AMD EPYC).", "HSE06+SOC single point with band energies (22 atoms, 18 k-points, bands at 2 k-points): 8.1 min on 16 vCPUs (AMD EPYC).", "Together these used 2.9 vCPU-hours."]}}